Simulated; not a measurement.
{"formula": "Cu2CdGeS4", "space_group": "I-42m", "property": "electronic permittivity and Born charges", "method": {"name": "HSE06 perturbation theory, with the ions held, on the structure from r²SCAN", "program": "dft", "known_error": "In our tests of HSE06 on 19 crystals without moments, the electronic permittivity was typically 2% from the measured one, and at worst 35% too low."}, "notes": ["Those differ slightly, which adds to the error of any difference between the runs, and can by itself fail a check.", "The indices and the reflectance, at normal incidence, hold well below the gap and above the vibrations, and the polarisability is by Clausius and Mossotti's relation. A single permittivity is a mean over directions, and the single index and the reflectance follow from the mean electronic permittivity. The principal indices are listed lowest first, and the birefringence is their spread.", "Tensors have x along a and y in the plane of a and b, and a Born tensor is that of the atom at its site's listed position, with a row for each direction of the field.", "The structure's stability wasn't tested in HSE06.", "The remaining notes are on the crystal's structure and ground state.", "r²SCAN puts Cu's and Ag's filled d levels too high, so such a compound's gap is typically 0.6 to 1.1 eV too narrow, and can close."], "caution": "Some of these results are doubtful; see the notes after them.", "structure": {"cell": {"a": 5.495, "c": 10.474}, "sites": [["Cu", "4d", 0, 0.5, 0.25], ["Cd", "2a", 0, 0, 0], ["Ge", "2b", 0, 0, 0.5], ["S", "8i", 0.2267, 0.2267, 0.3663]], "relaxed_in": "r²SCAN", "starting_structure": "a calculated one from the Alexandria database"}, "values": {"electronic_permittivity": 6.74, "refractive_index": 2.6, "principal_refractive_indices": [2.576, 2.576, 2.635], "birefringence": 0.059, "reflectance_below_the_gap": 0.197, "electronic_polarisability_Å3_per_formula_unit": 24.8, "electronic_permittivity_tensor": [[6.63, 0, 0], [0, 6.63, 0], [0, 0, 6.94]], "born_charges_e": [{"site": "Cu", "mean": 0.78, "tensor": [[0.79, -0.18, 0], [0.18, 0.79, 0], [0, 0, 0.77]]}, {"site": "Cd", "mean": 2.32, "tensor": [[2.56, 0, 0], [0, 2.56, 0], [0, 0, 1.86]]}, {"site": "Ge", "mean": 2.92, "tensor": [[2.83, 0, 0], [0, 2.83, 0], [0, 0, 3.1]]}, {"site": "S", "mean": -1.7, "tensor": [[-1.74, -0.62, 0.08], [-0.62, -1.74, 0.08], [0.17, 0.17, -1.62]]}]}, "ground_state": {"method": "r²SCAN", "program": "dft", "energy_above_hull_meV_per_atom": 0, "magnetic_order": "none"}, "notes_on_the_results": {"notes": ["The field's k-mesh was a little too coarse. So HSE06's response is corrected by two thirds of the change that r²SCAN shows from that mesh to a converged one, since HSE06's electronic permittivity changed by about that share in our tests. Uncorrected, the mean electronic permittivity is 6.65.", "Where the gap without exact exchange is narrow or closed, as it is here, HSE06's electronic permittivity can be far off."]}, "run_times": {"this_property": ["HSE06 single point (8 atoms, 75 k-points): 18 s on 16 vCPUs (AMD EPYC).", "HSE06 DFPT permittivity and Born charges with their ground state (8 atoms, 75 k-points): 13 min on 16 vCPUs (AMD EPYC).", "HSE06 DFPT permittivity and Born charges with their ground state (8 atoms, 245 k-points): 67 min on 32 vCPUs (AMD EPYC).", "r²SCAN DFPT permittivity and Born charges with their ground state (8 atoms, 75 k-points): 2.7 min on 4 vCPUs (AMD EPYC).", "r²SCAN DFPT permittivity and Born charges with their ground state (8 atoms, 245 k-points): 2.9 min on 16 vCPUs (AMD EPYC).", "r²SCAN DFPT permittivity and Born charges with their ground state (8 atoms, 245 k-points, further k-points of its own for the field's response): 39 s on 16 vCPUs (AMD EPYC).", "Together these used 40 vCPU-hours."]}}